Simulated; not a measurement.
{"series": "The resistance of the Σ3 (7 7 -11)/(-5 -5 13)[1-10] asymmetric tilt boundary in cubic conductors", "what_changes": "the conductor, and with it any crystal structure and the boundary's lowest form, such as which element lies on its plane", "about": "These values are gathered from the members' own records, and the series may have further members that aren't given here. A pair of members is compared in the methods that have both. The methods disagree on it if two put it in opposite orders, each by more than any stated margin, and it's otherwise too close to tell if one is within that margin. Signs are counted likewise. A percentage is null where the mean size is within the margin. Agreement between methods doesn't show that they're right.", "quantities": [{"quantity": "the specific resistance at 300 K, in fΩ m²", "methods_and_checks": [{"for": ["Cu (fcc)", "Al (fcc)", "Rh (fcc)"], "about": "Landauer transmission from plane-wave DFT, in r²SCAN, PBEsol and LAK (the meta-GGA of Lebeda, Aschebrock and Kümmel), across one flat, ordered boundary that r²SCAN relaxed from potentials' proposals. The resistance leaves out the perfect crystals' ballistic one. This method missed its lab check. As a share of what measured polycrystals show for each boundary crossed, which is itself uncertain by up to twofold, the median resistance of clean coincidence boundaries was about 90% in Al, 20% in Cu and 20% in Ni. Against less certain measurements it was about 50% in Au and 80% in Mo. Aluminium's coherent twin resisted 9 times as much as in its one measurement, in each of two programs. Earlier studies by this method missed too, as real boundaries in bulk metals resisted more than the calculated ones."}, {"for": ["Ir (fcc)"], "about": "Landauer transmission from plane-wave DFT, in r²SCAN, PBEsol, LAK (the meta-GGA of Lebeda, Aschebrock and Kümmel) and PBEsol+SOC (with spin–orbit coupling), across one flat, ordered boundary that r²SCAN relaxed from potentials' proposals. The resistance leaves out the perfect crystals' ballistic one. This method missed its lab check. As a share of what measured polycrystals show for each boundary crossed, which is itself uncertain by up to twofold, the median resistance of clean coincidence boundaries was about 90% in Al, 20% in Cu and 20% in Ni. Against less certain measurements it was about 50% in Au and 80% in Mo. Aluminium's coherent twin resisted 9 times as much as in its one measurement, in each of two programs. Earlier studies by this method missed too, as real boundaries in bulk metals resisted more than the calculated ones."}], "members": [{"member": "Cu (fcc)", "note": "A lower candidate was set aside, since its grains had distorted to their middles or its relaxation hadn't ended.", "r²SCAN": 0.113, "PBEsol": 0.113, "LAK": 0.117}, {"member": "Al (fcc)", "r²SCAN": 0.286, "PBEsol": 0.257, "LAK": 0.293}, {"member": "Ir (fcc)", "note": "In the transmission's longer slab r²SCAN leaves a force of 0.12 eV/Å on a relaxed atom.", "r²SCAN": 0.638, "PBEsol": 0.628, "LAK": 0.664, "PBEsol+SOC": 0.663}, {"member": "Rh (fcc)", "r²SCAN": 0.42, "PBEsol": 0.438, "LAK": 0.399}], "agreement": {"margin": 0.02, "all methods": {"on_each_member's_sign": {"agree": 4, "disagree": 0}, "on_each_pair's_order": {"agree": 6, "disagree": 0}}, "PBEsol against r²SCAN": {"on_each_member's_sign": {"agree": 4, "disagree": 0}, "on_each_pair's_order": {"agree": 6, "disagree": 0}, "mean_difference": -0.00525, "mean_absolute_difference_as_percent_of_the_mean_size": 3.9, "mean_absolute_difference_in_changes_between_members_as_percent_of_their_mean_size": 8.8}, "LAK against r²SCAN": {"on_each_member's_sign": {"agree": 4, "disagree": 0}, "on_each_pair's_order": {"agree": 6, "disagree": 0}, "mean_difference": 0.004, "mean_absolute_difference_as_percent_of_the_mean_size": 4.0, "mean_absolute_difference_in_changes_between_members_as_percent_of_their_mean_size": 8.4}}}]}